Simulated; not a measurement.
{"formula": "NbMo2Fe9", "space_group": "R-3m", "property": "Bader charges", "method": {"name": "r²SCAN, with Bader's analysis of the density", "program": "our DFT code", "known_error": "In our tests on over 100 crystals, our DFT code's and VASP's mean charges of an element differed by 0.01 e in the median, and by about 0.3 e at most, in perchlorates, where our DFT code's match a calculation with all the electrons."}, "notes": ["Sites are numbered by element in the order of the structure's list, and are given only where an element's atoms differ by 0.05 e or more.", "A Bader charge is not an oxidation state: in a salt it's usually smaller, and in an alloy it also counts how the atoms share the space.", "Our own script averages the atoms' charges, and gives any maximum of the density on a bond between two like atoms of a non-metal or metalloid to those atoms.", "Electrons between the atoms, as in an electride, count as an atom's unless the density has a maximum there.", "The remaining notes are on the crystal's structure and ground state.", "r²SCAN puts the magnetic metals Cr, Fe and Co too low in energy beside many of their compounds, so one that has been made can seem unstable, most of all where that element is among its competing phases.", "r²SCAN can give a metal moments that are too large, or that the real one lacks, and can choose the wrong order."], "values": {"mean_charges_e": {"Nb": 1.17, "Mo": 0.32, "Fe": -0.2}, "charges_of_unlike_sites_e": {"Fe1": -0.18, "Fe2": -0.32, "Fe3": -0.17}, "mean_basin_volumes_Å3": {"Nb": 15.4, "Mo": 15.9, "Fe": 12.1}}, "structure": {"cell": {"a": 4.795, "c": 23.602}, "sites": [["Nb", "3a", 0, 0, 0], ["Mo", "6c", 0, 0, 0.1472], ["Fe", "3b", 0, 0, 0.5], ["Fe", "6c", 0, 0, 0.3328], ["Fe", "18h", 0.1655, 0.8345, 0.2483]], "relaxed_in": "r²SCAN", "starting_structure": "a calculated one from the Alexandria database"}, "ground_state": {"method": "r²SCAN", "program": "our DFT code", "energy_above_hull_meV_per_atom": 200, "magnetic_order": "ferrimagnetic"}, "run_times": {"this_property": ["Our DFT code, r²SCAN single point with Bader charges (12 atoms, 784 k-points, spin-polarised): 54 s on 16 vCPUs (Intel Xeon)."]}}